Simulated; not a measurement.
{"formula": "SrAu2O4", "space_group": "I4_1/a", "property": "point defect", "of": {"defect": "interstitial H"}, "method": {"name": "DD-RSH-CAM supercell at one k-point, with the atoms held where r²SCAN left them after a search in PBEsol, and corrected for its size", "program": "VASP 6.6.1, with our DFT code for the band gap and the permittivities, and pydefect 0.10.1 for the correction", "known_error": "This sort of defect wasn't checked systematically, but donors' levels deeper than 0.1 eV were 0.4 eV from measured ones on average, and anion vacancies' 0.2 eV."}, "notes": ["Charges from +1 to −1 were calculated, in a supercell of 70 atoms whose images lie 10.2 Å apart. There, at one mean-value k-point, away from Γ, VASP relaxed twelve defect structures with PBEsol, and then, with r²SCAN, the best at each charge that the defect held. A relaxation stops, often at its first step in the second functional, once it is predicted to gain under 4 meV more in the first or 8 meV in the second, and that gain is counted. One that runs out of steps may have up to 50 meV left. The size correction (after Kumagai and Oba) uses a static permittivity of 8.9 to 10.8 by axis.", "Only its likeliest places were calculated, so a lower one may have been missed. Only the nearest neighbours are listed, so longer bonds may be left out.", "The remaining notes are on the crystal's structure and ground state.", "In our tests on compounds of Rh, Ir, Pd, Pt or Au with oxygen or a halogen, the gap in r²SCAN was typically 30 to 50% narrower than HSE06's, which may itself be too wide.", "With spin–orbit coupling a gap in r²SCAN is usually too narrow, so it needn't be nearer the real one than the gap without."], "caution": "Some of these results are doubtful; see the notes after them.", "values": {"host_band_gap_eV": 4.21, "stable_charges": [1, -1], "transition_levels": [{"charges": "+1/-1", "above_valence_band_eV": 3.09, "below_conduction_band_eV": 1.13}]}, "structure": {"origin_choice": 2, "cell": {"a": 6.213, "c": 10.188}, "sites": [["Sr", "4a", 0, 0.25, 0.125], ["Au", "8d", 0, 0, 0.5], ["O", "16f", 0.151, 0.4692, 0.3268]], "relaxed_in": "r²SCAN", "starting_structure": "a measured one from the Crystallography Open Database"}, "ground_state": {"method": "r²SCAN", "program": "our DFT code", "energy_above_hull_meV_per_atom": 0, "magnetic_order": "none"}, "notes_on_the_results": {"notes": ["VASP then ran DD-RSH-CAM on three of the defect's structures and on the perfect cell, with the atoms held. Those are the states that were stable in r²SCAN or might become so, and the hybrid hasn't tested any other charge. The valence-band top is the perfect cell's highest level, moved by r²SCAN's step from its k-point to the true top, and the gap of 4.2 eV is DD-RSH-CAM's by our DFT code. These values leave out spin–orbit coupling, which narrows the ground state's gap by 0.11 eV. DD-RSH-CAM's share of exact exchange falls from 100% at short range to 17% at long range, which is the inverse of the crystal's electronic permittivity, and is half way between at 0.3 Å. Where a band edge is made of d levels whose shell isn't full, DD-RSH-CAM's gap can be far too wide: by 1 to 3 eV in the monoxides from MnO to NiO (Liu et al., 2020, J. Phys.: Condens. Matter 32, 015502). In our tests it is 0.7 eV too wide in TiO₂, whose shell is empty, and in LiCoO₂, whose cobalt has no moment, it is 6.5 eV where HSE06 gives 4.2.", "As the Fermi level rises through the gap, the defect's charge goes from +1 to −1. (+1/−1) lies 3.09 eV above the valence-band top and 1.13 eV below the conduction-band bottom. It takes more than one electron at once (negative U), and there the charge 0 lies 0.15 eV higher.", "Counting from the valence-band top, the study from r²SCAN's energies, in HSE06's gap of 3.3 eV, has (+1/0) at 2.40 eV; (0/−1) at 2.44 eV. That puts (+1/0) 0.85 eV and (0/−1) 0.81 eV below HSE06's conduction-band bottom.", "At a charge of +1, it has 1 O at 0.99 Å. At a charge of −1, it has 1 O at 1.04 Å.", "At a charge of 0, DD-RSH-CAM leaves a force of 1.7 eV/Å, net of any in the perfect cell, on an atom of a localised state that misses being stable by 0.15 eV, so that state might gain up to some tenths of an eV by relaxing."]}, "run_times": {"this_property": ["Our DFT code, r²SCAN DFPT permittivity and Born charges with their ground state (14 atoms, 75 k-points, further k-points of its own for the field's response): 24 s on 4 vCPUs (Intel Xeon 6975P-C).", "Our DFT code, RPA@r²SCAN dielectric matrix at one q-point with its ground state (14 atoms, 4 k-points, 820 empty bands, 150 eV screening cutoff): 10 s on 16 vCPUs (AMD EPYC).", "Our DFT code, DD-RSH-CAM single point (14 atoms, 4×4×4 k-mesh): 32 s on 16 vCPUs (AMD EPYC).", "Our DFT code, DD-RSH-CAM's screened stand-in single point with band energies (14 atoms, 4×4×4 k-mesh, bands at 2 k-points): 64 s on 16 vCPUs (Intel Xeon).", "Our DFT code, r²SCAN single point (14 atoms, 4×4×4 k-mesh): 8 s on 4 vCPUs (AMD EPYC).", "Our DFT code, HSE06 single point with band energies (14 atoms, 4×4×4 k-mesh, bands at 2 k-points): 44 s on 16 vCPUs (AMD EPYC).", "Our DFT code, r²SCAN single point with band energies (14 atoms, 5×5×5 k-mesh, bands at 4 k-points): 10 s on 4 vCPUs (AMD EPYC).", "Our DFT code, r²SCAN DFPT Γ-point phonons, permittivity and Born charges with their ground state (14 atoms, 75 k-points, further k-points of its own for the field's response): 20 s on 16 vCPUs (AMD EPYC).", "pydefect, finite-size charge corrections, 14 runs: 2 to 3 s each on 4 vCPUs (AMD EPYC), summing to 29 s.", "Its runs, timed or not, include those on the perfect crystal, and the semilocal search for the defect's structures."]}}